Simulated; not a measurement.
{"series": "Capture at the levels of Al_Si–B_Si in 4H-SiC", "what_changes": "the charge", "about": "These values are gathered from the members' own records, and the series may have further members that aren't given here. A pair of members is compared in the methods that have both. The methods disagree on it if two put it in opposite orders, each by more than any stated margin, and it's otherwise too close to tell if one is within that margin. Signs are counted likewise. A percentage is null where the mean size is within the margin. Agreement between methods doesn't show that they're right.", "quantities": [{"quantity": "the level above the valence band, in eV", "methods_and_checks": ["DFT, in supercells of 120 to 224 sites, with the screened hybrid HSE06, r²SCAN with 1/ε∞ of exact exchange (DD-r²SCAN), the middle-range hybrid HISS and plain r²SCAN. Each has its own band edges and its own curves, along the line between the two charges' minima. A small v is a vacancy. HSE06's levels passed their lab check, missing 55 measured ones, mostly in Si, Ge and GaN, by 0.13 eV on average (10% of the gap), while HISS's and r²SCAN's failed it. HSE06's differences within a host missed by 0.14 eV, nearly their own mean size, its only three in oxides were about 0.4 eV too shallow, and no gate oxide or silicon nitride was checked."], "members": [{"member": "(0/-1)", "note": "It lies on the hexagonal site of Si and the quasi-cubic site of Si.", "HSE06": 0.39, "DD-r²SCAN": 0.43, "HISS": 0.45, "r²SCAN": 0.19}, {"member": "(-1/-2)", "note": "It lies on the hexagonal site of Si and the quasi-cubic site of Si. Its own record has further notes.", "HSE06": 0.99, "DD-r²SCAN": 1.22, "HISS": 1.4, "r²SCAN": 0.71}], "agreement": {"margin": 0.03, "all methods": {"on_each_member's_sign": {"agree": 2, "disagree": 0}, "on_each_pair's_order": {"agree": 1, "disagree": 0}}, "DD-r²SCAN against HSE06": {"on_each_member's_sign": {"agree": 2, "disagree": 0}, "on_each_pair's_order": {"agree": 1, "disagree": 0}, "mean_difference": 0.135, "mean_absolute_difference_as_percent_of_the_mean_size": 19.6, "mean_absolute_difference_in_changes_between_members_as_percent_of_their_mean_size": 31.7}, "HISS against HSE06": {"on_each_member's_sign": {"agree": 2, "disagree": 0}, "on_each_pair's_order": {"agree": 1, "disagree": 0}, "mean_difference": 0.235, "mean_absolute_difference_as_percent_of_the_mean_size": 34.1, "mean_absolute_difference_in_changes_between_members_as_percent_of_their_mean_size": 58.3}, "r²SCAN against HSE06": {"on_each_member's_sign": {"agree": 2, "disagree": 0}, "on_each_pair's_order": {"agree": 1, "disagree": 0}, "mean_difference": -0.24, "mean_absolute_difference_as_percent_of_the_mean_size": 34.8, "mean_absolute_difference_in_changes_between_members_as_percent_of_their_mean_size": 13.3}}}, {"quantity": "the mean of the two charges' relaxation energies, in eV", "methods_and_checks": ["DFT, in supercells of 120 to 224 sites, with the screened hybrid HSE06, r²SCAN with 1/ε∞ of exact exchange (DD-r²SCAN), the middle-range hybrid HISS and plain r²SCAN. Each has its own band edges and its own curves, along the line between the two charges' minima. A small v is a vacancy. These missed their lab check: 20 in HSE06, mostly in GaN, were too large by 0.17 eV on average (53% of their mean), as an offset and not a factor, though changes within a host were good to 28%."], "members": [{"member": "(0/-1)", "note": "It lies on the hexagonal site of Si and the quasi-cubic site of Si.", "HSE06": 0.23, "DD-r²SCAN": 0.22, "HISS": 0.33, "r²SCAN": 0.15}, {"member": "(-1/-2)", "note": "It lies on the hexagonal site of Si and the quasi-cubic site of Si. Its own record has further notes.", "HSE06": 0.75, "DD-r²SCAN": 0.8, "HISS": 0.97, "r²SCAN": 0.6}], "agreement": {"margin": 0.03, "all methods": {"on_each_member's_sign": {"agree": 2, "disagree": 0}, "on_each_pair's_order": {"agree": 1, "disagree": 0}}, "DD-r²SCAN against HSE06": {"on_each_member's_sign": {"agree": 2, "disagree": 0}, "on_each_pair's_order": {"agree": 1, "disagree": 0}, "mean_difference": 0.02, "mean_absolute_difference_as_percent_of_the_mean_size": 6.1, "mean_absolute_difference_in_changes_between_members_as_percent_of_their_mean_size": 11.5}, "HISS against HSE06": {"on_each_member's_sign": {"agree": 2, "disagree": 0}, "on_each_pair's_order": {"agree": 1, "disagree": 0}, "mean_difference": 0.16, "mean_absolute_difference_as_percent_of_the_mean_size": 32.7, "mean_absolute_difference_in_changes_between_members_as_percent_of_their_mean_size": 23.1}, "r²SCAN against HSE06": {"on_each_member's_sign": {"agree": 2, "disagree": 0}, "on_each_pair's_order": {"agree": 1, "disagree": 0}, "mean_difference": -0.115, "mean_absolute_difference_as_percent_of_the_mean_size": 23.5, "mean_absolute_difference_in_changes_between_members_as_percent_of_their_mean_size": 13.5}}}]}